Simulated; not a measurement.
{"formula": "V3MoMn2", "space_group": "P4/mmm", "property": "magnetocrystalline anisotropy and orbital moments", "method": {"name": "r²SCAN with spin–orbit coupling, in the projected form, by second variation, summed by tetrahedra", "program": "dft", "known_error": "On 20 ferromagnetic metals in our tests, given their measured structures and orders, it had the measured easy direction for 16 and the anisotropy constant within a factor of two for 10, but another order can reverse its sign. r²SCAN has no unique form for spins that can tilt. On 60 random magnets with small cells, in the DFT code but with smearing, older PAW data and coarser k-meshes, the spin–orbit part in its multicollinear form, which we trust less, differed from the projected form's by a median of 21%, and had the other sign for 6. In the projected form, second variation came within 10% of self-consistent runs for 56 of the 58 of those that had both."}, "notes": ["In the calculated order, spins are opposed in all of the Mn–V1 pairs at 2.58 Å and in all of the Mn–V2 pairs at 2.63 Å. An element's sites are numbered as they come in the structure. The real crystal's pattern can be another.", "The anisotropy is for 0 K, and includes the dipolar energy. We haven't tested the orbital moments against measurements.", "The remaining notes are on the crystal's structure and ground state.", "r²SCAN can give a metal moments that are too large, or that the real one lacks, and can choose the wrong order.", "r²SCAN's large moments on V made several metals' volumes over 5% too large in our tests."], "structure": {"cell": {"a": 3.02, "c": 9.005}, "sites": [["V", "1a", 0, 0, 0], ["V", "2g", 0, 0, 0.3315], ["Mo", "1d", 0.5, 0.5, 0.5], ["Mn", "2h", 0.5, 0.5, 0.1616]], "relaxed_in": "r²SCAN", "starting_structure": "a calculated one from the Alexandria database"}, "values": {"anisotropy_constant_MJ_per_m3": -0.46, "anisotropy_energy_meV_per_magnetic_atom": -0.048, "easy_plane_at_right_angles_to": "c", "direction_is_clear_of_the_k_point_error": true, "orbital_moments_μB": {"spins along c": {"V1": -0.023, "V2": -0.023, "Mn": 0.011}, "spins along a": {"V1": -0.024, "V2": -0.024, "Mn": 0.01}}}, "ground_state": {"method": "r²SCAN", "program": "dft", "energy_above_hull_meV_per_atom": 26, "magnetic_order": "antiferromagnetic"}, "notes_on_the_results": {"notes": ["Spin–orbit coupling is added to the collinear state by second variation. In r²SCAN the spin moments within atomic spheres are V1 ±2.01, V2 ±1.27, Mn ±2.82 μB. The magnetic atoms are taken to be those of V1, V2 and Mn.", "The spins lie in the plane at right angles to c. Along c they cost 0.048 meV per magnetic atom more, so K = −0.46 MJ/m³.", "In meV per magnetic atom, the energy along a less that along c is made of −0.041 from spin–orbit coupling in second variation with smearing, +0.000 from removing the smearing and −0.007 from the dipolar fields between the atoms (without a sample's shape). Half the change in each element's spin–orbit energy is V −0.014, Mo −0.014, Mn −0.013. That splits what two elements cause together equally between them, and would add up to the first part if second order were exact.", "Orbital moments are means over a site's atoms, projected on orthogonalised (Löwdin) atomic orbitals, in second variation, and positive where parallel to the atom's spin.", "The dipolar part is summed over the spin density of the run without spin–orbit coupling. It leaves out each atom's field on itself, taking an atom to be all the points that lie nearest to it. With touching spheres as the atoms, it would be −0.006 meV per magnetic atom, in place of −0.007.", "In its projected form, r²SCAN sees the spin density only along the direction that is being tested, so a tilt of the spins away from that direction has no exchange field.", "The finest k-mesh has 1,936 points. The directions' energies are summed on it by tetrahedra, which have no smearing but converge more slowly with the k-mesh. The density, the spin and orbital moments and the elements' shares have a Gaussian smearing of 0.1 eV. The PAW data and the cutoff, of 528 eV, are the defaults of the DFT code."]}, "run_times": {"this_property": ["r²SCAN single point (12 atoms, 242 k-points, spin-polarised): 32 s on 4 vCPUs (Intel Xeon).", "NumPy and SciPy, dipolar sum over the spin density: 8 s on 4 vCPUs (Intel Xeon).", "r²SCAN single point with force-theorem magnetic anisotropy, continued from the converged state, 2 runs (12 atoms, 242 k-points, spin-polarised): 2.2 min and 6.5 min (1,936-point k-mesh for the non-self-consistent bands) on 4 vCPUs (Intel Xeon).", "Together these used 37 vCPU-minutes."]}}